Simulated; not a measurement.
{"formula": "Cu4AgAu3", "space_group": "I4/mmm", "property": "relaxed structure and formation energy", "method": {"name": "r²SCAN", "program": "our DFT code", "known_error": "On alloys and other crystals with few anions or none in our tests, it missed measured formation enthalpies by 0.05 eV per atom and volumes by 1.5% on average. Its competing phases and elements may have used any of our builds. Put on one zero, their energies agreed within 0.13 meV per atom in nine of ten, but about one magnetic run in fifty ended in another state."}, "notes": ["A learned potential took the relaxation's first steps, and DFT finished it. No distortion of lower symmetry was looked for, except any that an order of spins or orbitals brings, so the crystal may be unstable against one.", "The values with spin–orbit coupling rest on a further run, with no atom moved. All the others leave it out. In our tests on six compounds, our DFT code and VASP differed by 0.01 eV per atom on average in the coupling's effect on the formation energy.", "The hull is built from a list of measured and predicted phases of these elements, in the same method. Most of those were relaxed by a learned potential and then loosely by DFT, which in a few left the potential's cell as it was.", "In our tests the cohesive energies of 22 transition metals missed by 0.4 eV per atom on average, and a compound carries its elements' errors in proportion.", "The states at the Fermi level are averaged over about 0.1 eV.", "A label such as Au1 counts that element's sites, in the structure's order.", "The formation energy is relative to fcc Cu, fcc Ag and fcc Au.", "Our list of phases has no other structure of this formula, so none was compared."], "structure": {"cell": {"a": 4.045, "c": 14.166}, "sites": [["Cu", "8g", 0, 0.5, 0.1251], ["Ag", "2a", 0, 0, 0], ["Au", "2b", 0, 0, 0.5], ["Au", "4e", 0, 0, 0.2497]], "relaxed_in": "r²SCAN", "before_relaxation": {"source": "a calculated one from the Alexandria database", "space_group": "I4/mmm", "cell": {"a": 4.065, "c": 14.594}, "sites": [["Cu", "8g", 0, 0.5, 0.1253], ["Ag", "2a", 0, 0, 0], ["Au", "2b", 0, 0, 0.5], ["Au", "4e", 0, 0, 0.2494]]}}, "values": {"formation_energy_eV_per_atom": -0.024, "energy_above_hull_meV_per_atom": 32, "cohesive_energy_eV_per_atom": 3.61, "band_gap_eV": 0.0, "states_at_fermi_level_per_eV_per_atom": 0.28, "unenhanced_sommerfeld_coefficient_mJ_per_K2_per_mol_of_atoms": 0.67, "density_g_per_cm3": 13.65, "volume_Å3_per_atom": 14.49, "magnetic_order": "none", "formation_energy_with_spin_orbit_eV_per_atom": -0.034, "band_gap_with_spin_orbit_eV": 0.0, "states_at_fermi_level_with_spin_orbit_per_eV_per_atom": 0.29, "dimensions_of_bonding": 3, "is_polar": false, "nearest_neighbours_Å": {"Cu–Au": 2.68, "Cu–Ag": 2.69}, "neighbours": {"Cu": "6 Au (2 at 2.68 and 4 at 2.69 Å), 2 Ag at 2.69 Å and 4 Cu at 2.86 Å [cuboctahedron]", "Ag": "8 Cu at 2.69 Å and 4 Au at 2.86 Å [cuboctahedron]", "Au1": "8 Cu at 2.69 Å and 4 Ag at 2.86 Å [cuboctahedron]", "Au2": "8 Cu (4 at 2.68 and 4 at 2.69 Å) and 4 Au at 2.86 Å [cuboctahedron]"}, "lowest_mixture_of_other_formulas": [{"formula": "Cu3Au", "space_group": "Pm-3m", "share_of_atoms": 0.5, "formation_energy_eV_per_atom": -0.041, "structure_is_from": "the Materials Project"}, {"formula": "CuAgAu2", "space_group": "P4/mmm", "share_of_atoms": 0.5, "formation_energy_eV_per_atom": -0.069, "structure_is_from": "Alexandria"}], "energy_above_that_mixture_meV_per_atom": 32}, "notes_on_the_results": {"notes": ["No lower state came from starting with parallel spins."]}, "run_times": {"relaxation_and_ground_state": ["The learned potential PET-MAD, first guess at the structure, which DFT may not use (8 atoms): 9 s on 4 vCPUs (AMD EPYC).", "Our DFT code, r²SCAN single point, 5 runs (8 atoms): from 9 s (72 k-points, spin-polarised) to 21 s (800 k-points) on 4 vCPUs (AMD EPYC), summing to 62 s.", "Our DFT code, r²SCAN relaxation (8 atoms, 400 k-points, 5 steps): 17 s on 4 vCPUs (AMD EPYC).", "Our DFT code, r²SCAN relaxation (8 atoms, 800 k-points, 5 steps): 12 s on 16 vCPUs (AMD EPYC).", "Our DFT code, r²SCAN single point with band energies (8 atoms, 400 k-points, bands at 172 k-points): 22 s on 4 vCPUs (AMD EPYC).", "Our DFT code, r²SCAN single point with density of states (8 atoms, 147 k-points, 1,176-point k-mesh for the density of states): 13 s on 4 vCPUs (AMD EPYC).", "Our DFT code, r²SCAN+SOC single point with density of states (8 atoms, 147 k-points, 1,176-point k-mesh for the density of states): 16 s on 16 vCPUs (AMD EPYC).", "Together these used 16 vCPU-minutes."]}}